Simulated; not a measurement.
{"formula": "Ti7Al", "space_group": "Fm-3m", "property": "orbital make-up of the electronic states", "method": {"name": "r²SCAN, with Löwdin's projections of the states", "program": "our DFT code", "known_error": "In our tests on 61 crystals, our DFT code and VASP agreed within 0.05 eV on a centre and 1 point on a share nine times in ten, but another choice of orbitals often changes a share by 10 to 60% of itself, and typically moves a centre by 0.1 eV, or by 0.3 for an early metal's d and 0.7 for a metal's p."}, "notes": ["Our DFT code projects the states on free atoms' orbitals, made orthogonal by Löwdin's method, and our own script averages over energy, so counts and shares are approximate.", "A shell's centre is the mean energy of the middle 80% of its filled states, over all its element's atoms, and its marks are the means around their 10% and 90% points. Its count includes its share of the bonds, so a formally empty shell has one too.", "Energies are from the Fermi level, and states are counted down to −17 eV. A shell may have gaps between its marks, so its centre is a mean and needn't be a level. Weight in a distant band can pull a mark far out, and the centre too.", "Densities of states are of both spins, and are converged to about 5%, except beside narrow peaks and in dips. Those at the Fermi level are averaged over about 0.1 eV, so beside a steep edge they take in its tail.", "The rest of the states lies in shells that aren't named, such as most elements' outer s, or in no orbital, as between the atoms. Most metals' empty p shells aren't projected on, so their neighbours' counts and shares take in part of that weight."], "caution": "The crystal's structure or ground state is in some doubt; see the notes after the results.", "values": {"filled_shells": {"Ti 3d": {"electrons_per_atom": 2.9, "centre_eV": -1.19, "lower_mark_eV": -2.7, "upper_mark_eV": -0.2}, "Al 3p": {"electrons_per_atom": 2.8, "centre_eV": -2.38, "lower_mark_eV": -4.2, "upper_mark_eV": -0.7}}, "states_at_the_fermi_level_per_eV_per_atom": 1.14, "mean_states_per_eV_per_atom_in_ranges_from_the_fermi_level": {"−1.5 to 0 eV": 1.32, "−0.3 to 0 eV": 1.34, "0 to 0.3 eV": 1.28, "0 to 1.5 eV": 1.21}, "shares_at_the_fermi_level_percent": {"Ti 3d": 88, "Al 3p": 2, "the rest": 10}, "states_at_the_fermi_level_per_eV_per_atom_of_its_element": {"Ti 3d": 1.15, "Al 3p": 0.17}}, "structure": {"cell": {"a": 8.18}, "sites": [["Ti", "4a", 0, 0, 0], ["Ti", "24d", 0, 0.25, 0.25], ["Al", "4b", 0.5, 0.5, 0.5]], "relaxed_in": "r²SCAN", "starting_structure": "a calculated one from the Alexandria database"}, "ground_state": {"method": "r²SCAN", "program": "our DFT code", "energy_above_hull_meV_per_atom": 89, "magnetic_order": "ferrimagnetic", "kind_of_order_is_decided_in_this_method": false}, "notes_on_the_results": {"notes": ["Within 1.5 eV of the Fermi level the density of states, per eV and atom and averaged over about 0.1 eV, is highest (1.66) at −0.80 eV. Within 1.5 eV of the Fermi level it is lowest (0.98) at +1.00 eV.", "The remaining notes are on the crystal's structure and ground state.", "The magnetic order is undecided, since the lowest states are too close to rank with confidence. DFT often gives a metal weak moments that the real one lacks, so this one's may not be real."]}, "run_times": {"this_property": ["Our DFT code, r²SCAN single point with density of states, 2 runs (8 atoms, 14×14×14 k-mesh for the density of states, spin-polarised): 32 s (12×12×12 k-mesh) and 47 s (8×8×8 k-mesh) on 16 vCPUs."]}}